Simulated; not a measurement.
{"formula": "AuGa5", "space_group": "C2/m", "property": "Mössbauer parameters", "of": {"nucleus": "197Au"}, "method": {"name": "r²SCAN", "program": "dft", "known_error": "Those of linear gold(I) were 11 to 38% too small, and those of square-planar gold(III) up to 1.9 mm/s off, most of all where the measured one is near zero."}, "notes": ["Spin–orbit coupling is left out, which can move the gradients at and beside Au. In our tests it moved some heavy elements' by next to nothing, and Bi's in Bi₂Se₃ by over half.", "The line was fitted to shifts from −1.47 to +2.45 mm/s, so one outside that range may be further off."], "values": {"sites": {"Au": {"isomer_shift_mm_per_s": null, "quadrupole_splitting_mm_per_s": 0.64, "Vzz_1e21_V_per_m2": 5.96, "asymmetry": 0.35, "Vzz_axis": "at 16° to its shortest bond (to Ga)"}}}, "structure": {"cell": {"a": 9.088, "b": 9.112, "c": 6.812, "beta": 129.34}, "sites": [["Au", "4g", 0, 0.2485, 0], ["Ga", "4f", 0.25, 0.25, 0.5], ["Ga", "4i", 0.2295, 0, 0.2463], ["Ga", "4i", 0.4972, 0, 0.7752], ["Ga", "8j", 0.1333, 0.1418, 0.7657]], "relaxed_in": "r²SCAN", "starting_structure": "a calculated one from the Alexandria database"}, "ground_state": {"method": "r²SCAN", "program": "dft", "energy_above_hull_meV_per_atom": 113, "magnetic_order": "none"}, "notes_on_the_results": {"notes": ["The parameters are for atoms at rest. Velocities are for the γ ray of 77.3 keV. The splitting has the sign of eQVzz, for the ground level's tabulated quadrupole moment Q of +547 mb (Stone, IAEA, INDC(NDS)-0833, 2021).", "At Au the isomer shift comes out as +3.19 mm/s.", "At Au, a coarser mesh of k-points changes the quadrupole splitting by 0.04 mm/s.", "By Löwdin's projections in the DFT code, Au's d orbitals hold 9.49 electrons, and dxy + dx²−y² − (dxz + dyz)/2 − dz² is 0.00, with z along the axis of Vzz. These counts move charge from anions to cations, so they compare only between sites with like neighbours, and to about 0.03 electron. A positive imbalance makes Vzz more positive, but uneven p orbitals, which aren't counted, often outweigh it.", "The isomer shift is against a source in Pt, from the density at the nucleus by a straight line that is fitted to the measured shifts of 12 sites. It misses those by nearly a fifth of their range, so the shift isn't given as a value."]}, "run_times": {"this_property": ["r²SCAN single point with electric field gradients (12 atoms, 891 k-points): 36 s on 16 vCPUs (Intel Xeon).", "r²SCAN single point with electric field gradients on a coarser k-mesh as a check (12 atoms, 392 k-points): 55 s on 4 vCPUs (Intel Xeon).", "r²SCAN single point (12 atoms, 392 k-points): 38 s on 16 vCPUs (Intel Xeon).", "Together these used 23 vCPU-minutes."]}}